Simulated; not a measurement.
{"material": "Zn₀.₇₅Cd₀.₂₅S₀.₈₁₂₅Te₀.₁₈₇₅/Al₀.₈₇₅Ga₀.₁₂₅As₀.₉₃₇₅Sb₀.₀₆₂₅ on GaAs(110)", "family": "junctions between semiconductors of different families", "design": {"substrate": "GaAs", "face": "110", "first": "Zn0.75Cd0.25S0.8125Te0.1875", "second": "Al0.875Ga0.125As0.9375Sb0.0625"}, "junction": "Zn₀.₇₅Cd₀.₂₅S₀.₈₁₂₅Te₀.₁₈₇₅/Al₀.₈₇₅Ga₀.₁₂₅As₀.₉₃₇₅Sb₀.₀₆₂₅ on GaAs(110)", "substrate": "GaAs", "face": "110", "method": "VASP. Each layer is strained to the substrate's lattice and relaxed in r²SCAN+rVV10. Its band edges are HSE06's, plus the shift that spin–orbit coupling gives the valence edge in r²SCAN. A superlattice of the two, relaxed in r²SCAN, lines them up. An alloy's conduction edge is the centre of its lowest unfolded valley. Its valence edge comes from the centre of its cell's three top levels, split again by the standard three-band formula, with its parents' calculated splitting under this strain and the cell's own strength of spin–orbit coupling.", "check_against_measurements": {"summary": "Against 14 measured junctions between families, the barrier for holes missed by 0.38 eV on average and by up to 0.75. Ten have germanium or its tin alloy as one side, six of them from one laboratory, and all ten steps came out too large in size. Only two join a III–V to a II–VI, and both came out about 0.2 eV too small. The other two, with silicon and copper chloride, came out 0.6 eV too small, and silicon-rich layers were left out of these rules after that was seen. Ten were measured on (001), where the offset depends on the interface's make-up, and all were calculated on (110). Barriers for electrons missed by 0.34 on average, their changes were no better than predicting none, and the gaps weren't scored.", "properties": {"barrier for holes": {"bar": "missed, with values 0.38 eV off on average against a bar of 0.34, though its error in a change is 0.17 where predicting no change has 0.49", "least_change_taken_as_resolved": "0.65 eV"}}, "failed": {"barrier for electrons": "an error in a change of 0.34 eV, against a bar of 0.17 and 0.33 for predicting no change"}}, "limits": "The atoms are at rest and the interfaces abrupt. Each layer is taken as coherent and uniform, whether or not it could be grown so. This method's gaps are mostly too small, by up to about 0.3 eV in cubic III–V compounds, 0.5 in cubic II–VI ones and 0.9 in ZnO, so it can close a narrow gap that is really open. Real interfaces between families mix and dope each other, which is left out. Against the centre of the top levels in cells of 256 atoms, in r²SCAN without spin–orbit coupling, an alloy's valence edge was mostly within 0.04 eV, but up to 0.12 too low in alloys of very unlike anions, whose highest, partly localised level lay up to 0.18 above it. The small cell also mixes the valleys, so the conduction edge can lie 0.3 eV above the cell's lowest level, and is then uncertain by about 0.1.", "definition": "A barrier is the step in energy that a carrier meets in passing from the first layer into the second, as the mean of the superlattice's two interfaces. For electrons it is the second layer's conduction edge less the first's, and for holes the first layer's valence edge less the second's.", "barriers_eV": {"HSE06": {"electrons": 0.373, "holes": -0.698}, "HSE06 with spin–orbit coupling": {"electrons": 0.373, "holes": -0.685}}, "alignment_as_calculated": "of type II, with electrons in the first layer and holes in the second, whose edges lie 1.39 eV apart, though its smaller barrier is near enough to zero for the method's error to change the type", "first_layer": {"material": "Zn0.75Cd0.25S0.8125Te0.1875", "cell": "one special quasirandom structure of 32 atoms", "unstrained_a_by_Vegards_law_A": 5.626, "mean_strain_in_plane_percent": 0.44, "strain_along_growth_axis_percent": -0.41, "mean_tensile_stress_in_plane_GPa": 0.7, "mean_bond_lengths_A": {"Cd–S": 2.534, "Cd–Te": 2.74, "Zn–S": 2.362, "Zn–Te": 2.59}, "band_gap_eV": {"HSE06": 2.185, "HSE06 with spin–orbit coupling": 2.07}, "HSE06_valleys_above_conduction_edge_eV": {"Γ": [0.0], "L": [1.31, 1.29, 1.43, 1.46], "X": [1.5, 1.51, 1.41], "Δ": [1.63, 1.63, 1.54]}, "splitting_of_top_two_valence_bands_from_its_parents_under_this_strain_eV": 0.029, "small_cells_own_highest_level_above_the_valence_edge_eV": 0.296, "structure_before_relaxing": {"cell_A": [[7.992, 0.0, 0.0], [0.0, 11.302, 0.0], [0.0, 0.0, 7.935]], "symbols": ["Zn", "S", "Zn", "S", "Zn", "S", "Cd", "S", "Zn", "S", "Zn", "S", "Zn", "S", "Cd", "S", "Zn", "Te", "Zn", "S", "Cd", "S", "Zn", "S", "Zn", "Te", "Zn", "S", "Zn", "Te", "Cd", "S"], "positions_A": [[0.0, 0.0, 0.992], [0.0, 1.413, 2.976], [1.998, 2.826, 2.976], [1.998, 4.238, 0.992], [0.0, 0.0, 4.96], [0.0, 1.413, 6.943], [1.998, 2.826, 6.943], [1.998, 4.238, 4.96], [0.0, 5.651, 0.992], [0.0, 7.064, 2.976], [1.998, 8.476, 2.976], [1.998, 9.889, 0.992], [0.0, 5.651, 4.96], [0.0, 7.064, 6.943], [1.998, 8.476, 6.943], [1.998, 9.889, 4.96], [3.996, 0.0, 0.992], [3.996, 1.413, 2.976], [5.994, 2.826, 2.976], [5.994, 4.238, 0.992], [3.996, 0.0, 4.96], [3.996, 1.413, 6.943], [5.994, 2.826, 6.943], [5.994, 4.238, 4.96], [3.996, 5.651, 0.992], [3.996, 7.064, 2.976], [5.994, 8.476, 2.976], [5.994, 9.889, 0.992], [3.996, 5.651, 4.96], [3.996, 7.064, 6.943], [5.994, 8.476, 6.943], [5.994, 9.889, 4.96]]}, "structure_after_relaxing": {"cell_A": [[7.992, 0.0, 0.0], [0.0, 11.302, 0.0], [0.0, 0.0, 7.923]], "symbols": ["Zn", "S", "Zn", "S", "Zn", "S", "Cd", "S", "Zn", "S", "Zn", "S", "Zn", "S", "Cd", "S", "Zn", "Te", "Zn", "S", "Cd", "S", "Zn", "S", "Zn", "Te", "Zn", "S", "Zn", "Te", "Cd", "S"], "positions_A": [[-0.019, 0.114, 1.027], [-0.005, 1.468, 2.968], [1.794, 2.941, 2.967], [1.91, 4.287, 1.085], [-0.025, 0.113, 4.902], [-0.099, 1.336, 6.924], [1.983, 2.8, 6.941], [1.912, 4.277, 4.858], [-0.021, 5.645, 1.017], [-0.008, 7.057, 2.941], [1.813, 8.579, 2.933], [1.931, 10.058, 1.073], [-0.024, 5.654, 4.903], [-0.009, 6.817, 6.931], [1.815, 8.549, 6.963], [1.793, 9.939, 4.852], [4.022, -0.063, 0.94], [3.985, 1.572, 2.923], [6.183, 2.935, 2.97], [6.087, 4.19, 0.985], [4.006, -0.15, 5.046], [4.124, 1.413, 7.04], [6.051, 2.803, 6.952], [6.078, 4.176, 4.966], [4.02, 5.344, 1.075], [4.004, 7.121, 2.964], [6.178, 8.564, 2.939], [6.067, 10.025, 1.092], [4.019, 5.346, 4.857], [3.985, 6.868, 6.929], [6.156, 8.542, 6.967], [6.192, 9.909, 4.846]]}}, "second_layer": {"material": "Al0.875Ga0.125As0.9375Sb0.0625", "cell": "one special quasirandom structure of 32 atoms", "unstrained_a_by_Vegards_law_A": 5.695, "mean_strain_in_plane_percent": -0.77, "strain_along_growth_axis_percent": 0.5, "mean_tensile_stress_in_plane_GPa": -1.2, "mean_bond_lengths_A": {"Al–As": 2.449, "Al–Sb": 2.589, "Ga–As": 2.453, "Ga–Sb": 2.568}, "band_gap_eV": {"HSE06": 1.861, "HSE06 with spin–orbit coupling": 1.759}, "HSE06_valleys_above_conduction_edge_eV": {"X": [0.05, 0.06, 0.0], "Δ": [0.17, 0.17, 0.12], "L": [0.76, 0.75, 0.61, 0.63], "Γ": [0.65]}, "splitting_of_top_two_valence_bands_from_its_parents_under_this_strain_eV": 0.062, "small_cells_own_highest_level_above_the_valence_edge_eV": 0.01, "structure_before_relaxing": {"cell_A": [[7.992, 0.0, 0.0], [0.0, 11.302, 0.0], [0.0, 0.0, 8.092]], "symbols": ["Al", "As", "Al", "As", "Al", "Sb", "Al", "As", "Al", "As", "Al", "As", "Ga", "As", "Al", "As", "Al", "As", "Al", "As", "Al", "As", "Ga", "As", "Al", "As", "Al", "As", "Al", "As", "Al", "As"], "positions_A": [[0.0, 0.0, 1.011], [0.0, 1.413, 3.034], [1.998, 2.826, 3.034], [1.998, 4.238, 1.011], [0.0, 0.0, 5.057], [0.0, 1.413, 7.08], [1.998, 2.826, 7.08], [1.998, 4.238, 5.057], [0.0, 5.651, 1.011], [0.0, 7.064, 3.034], [1.998, 8.476, 3.034], [1.998, 9.889, 1.011], [0.0, 5.651, 5.057], [0.0, 7.064, 7.08], [1.998, 8.476, 7.08], [1.998, 9.889, 5.057], [3.996, 0.0, 1.011], [3.996, 1.413, 3.034], [5.994, 2.826, 3.034], [5.994, 4.238, 1.011], [3.996, 0.0, 5.057], [3.996, 1.413, 7.08], [5.994, 2.826, 7.08], [5.994, 4.238, 5.057], [3.996, 5.651, 1.011], [3.996, 7.064, 3.034], [5.994, 8.476, 3.034], [5.994, 9.889, 1.011], [3.996, 5.651, 5.057], [3.996, 7.064, 7.08], [5.994, 8.476, 7.08], [5.994, 9.889, 5.057]]}, "structure_after_relaxing": {"cell_A": [[7.992, 0.0, 0.0], [0.0, 11.302, 0.0], [0.0, 0.0, 8.094]], "symbols": ["Al", "As", "Al", "As", "Al", "Sb", "Al", "As", "Al", "As", "Al", "As", "Ga", "As", "Al", "As", "Al", "As", "Al", "As", "Al", "As", "Ga", "As", "Al", "As", "Al", "As", "Al", "As", "Al", "As"], "positions_A": [[-0.003, -0.08, 1.111], [-0.0, 1.414, 3.035], [2.003, 2.831, 3.035], [2.013, 4.263, 1.034], [-0.003, -0.08, 4.959], [0.006, 1.405, 7.082], [2.096, 2.925, 7.083], [2.015, 4.262, 5.037], [-0.002, 5.657, 1.01], [-0.002, 7.059, 3.033], [2.013, 8.455, 3.037], [2.017, 9.855, 1.026], [-0.003, 5.659, 5.06], [-0.001, 7.06, 7.085], [1.998, 8.477, 7.081], [2.018, 9.857, 5.044], [3.996, 0.007, 1.016], [3.996, 1.408, 3.036], [5.989, 2.83, 3.034], [5.978, 4.261, 1.03], [3.996, 0.008, 5.054], [3.993, 1.407, 7.082], [5.914, 2.906, 7.082], [5.975, 4.26, 5.04], [3.997, 5.68, 1.024], [3.997, 7.055, 3.035], [5.977, 8.456, 3.037], [5.972, 9.854, 1.027], [3.996, 5.685, 5.047], [3.995, 7.06, 7.083], [5.993, 8.477, 7.081], [5.971, 9.855, 5.043]]}}, "superlattice_before_relaxing": {"cell_A": [[7.992, 0.0, 0.0], [0.0, 11.302, 0.0], [0.0, 0.0, 32.035]], "symbols": ["Zn", "S", "Zn", "S", "Zn", "S", "Cd", "S", "Zn", "S", "Zn", "S", "Zn", "S", "Cd", "S", "Zn", "Te", "Zn", "S", "Cd", "S", "Zn", "S", "Zn", "Te", "Zn", "S", "Zn", "Te", "Cd", "S", "Zn", "S", "Zn", "S", "Zn", "S", "Cd", "S", "Zn", "S", "Zn", "S", "Zn", "S", "Cd", "S", "Zn", "Te", "Zn", "S", "Cd", "S", "Zn", "S", "Zn", "Te", "Zn", "S", "Zn", "Te", "Cd", "S", "Al", "As", "Al", "As", "Al", "Sb", "Al", "As", "Al", "As", "Al", "As", "Ga", "As", "Al", "As", "Al", "As", "Al", "As", "Al", "As", "Ga", "As", "Al", "As", "Al", "As", "Al", "As", "Al", "As", "Al", "As", "Al", "As", "Al", "Sb", "Al", "As", "Al", "As", "Al", "As", "Ga", "As", "Al", "As", "Al", "As", "Al", "As", "Al", "As", "Ga", "As", "Al", "As", "Al", "As", "Al", "As", "Al", "As"], "positions_A": [[7.973, 0.114, 1.027], [7.987, 1.468, 2.968], [1.794, 2.941, 2.967], [1.91, 4.287, 1.085], [7.967, 0.113, 4.902], [7.893, 1.336, 6.924], [1.983, 2.8, 6.941], [1.912, 4.277, 4.858], [7.971, 5.645, 1.017], [7.983, 7.057, 2.941], [1.813, 8.579, 2.933], [1.931, 10.058, 1.073], [7.967, 5.654, 4.903], [7.983, 6.817, 6.931], [1.815, 8.549, 6.963], [1.793, 9.939, 4.852], [4.022, 11.239, 0.94], [3.985, 1.572, 2.923], [6.183, 2.935, 2.97], [6.087, 4.19, 0.985], [4.006, 11.152, 5.046], [4.124, 1.413, 7.04], [6.051, 2.803, 6.952], [6.078, 4.176, 4.966], [4.02, 5.344, 1.075], [4.004, 7.121, 2.964], [6.178, 8.564, 2.939], [6.067, 10.025, 1.092], [4.019, 5.346, 4.857], [3.985, 6.868, 6.929], [6.156, 8.542, 6.967], [6.192, 9.909, 4.846], [7.973, 0.114, 8.95], [7.987, 1.468, 10.891], [1.794, 2.941, 10.89], [1.91, 4.287, 9.008], [7.967, 0.113, 12.825], [7.893, 1.336, 14.847], [1.983, 2.8, 14.865], [1.912, 4.277, 12.782], [7.971, 5.645, 8.941], [7.983, 7.057, 10.864], [1.813, 8.579, 10.856], [1.931, 10.058, 8.997], [7.967, 5.654, 12.827], [7.983, 6.817, 14.854], [1.815, 8.549, 14.887], [1.793, 9.939, 12.775], [4.022, 11.239, 8.863], [3.985, 1.572, 10.847], [6.183, 2.935, 10.894], [6.087, 4.19, 8.908], [4.006, 11.152, 12.969], [4.124, 1.413, 14.964], [6.051, 2.803, 14.876], [6.078, 4.176, 12.889], [4.02, 5.344, 8.998], [4.004, 7.121, 10.887], [6.178, 8.564, 10.862], [6.067, 10.025, 9.015], [4.019, 5.346, 12.781], [3.985, 6.868, 14.853], [6.156, 8.542, 14.89], [6.192, 9.909, 12.77], [7.989, 11.222, 16.958], [7.991, 1.414, 18.882], [2.003, 2.831, 18.882], [2.013, 4.263, 16.881], [7.989, 11.222, 20.806], [0.006, 1.405, 22.929], [2.096, 2.925, 22.93], [2.015, 4.262, 20.884], [7.99, 5.657, 16.857], [7.99, 7.059, 18.88], [2.013, 8.455, 18.884], [2.017, 9.855, 16.873], [7.989, 5.659, 20.907], [7.991, 7.06, 22.931], [1.998, 8.477, 22.927], [2.018, 9.857, 20.891], [3.996, 0.007, 16.863], [3.996, 1.408, 18.883], [5.989, 2.83, 18.881], [5.978, 4.261, 16.877], [3.996, 0.008, 20.901], [3.993, 1.407, 22.929], [5.914, 2.906, 22.929], [5.975, 4.26, 20.887], [3.997, 5.68, 16.871], [3.997, 7.055, 18.882], [5.977, 8.456, 18.884], [5.972, 9.854, 16.874], [3.996, 5.685, 20.894], [3.995, 7.06, 22.93], [5.993, 8.477, 22.928], [5.971, 9.855, 20.89], [7.989, 11.222, 25.052], [7.991, 1.414, 26.976], [2.003, 2.831, 26.976], [2.013, 4.263, 24.975], [7.989, 11.222, 28.9], [0.006, 1.405, 31.023], [2.096, 2.925, 31.024], [2.015, 4.262, 28.978], [7.99, 5.657, 24.951], [7.99, 7.059, 26.974], [2.013, 8.455, 26.978], [2.017, 9.855, 24.967], [7.989, 5.659, 29.001], [7.991, 7.06, 31.026], [1.998, 8.477, 31.021], [2.018, 9.857, 28.985], [3.996, 0.007, 24.957], [3.996, 1.408, 26.977], [5.989, 2.83, 26.975], [5.978, 4.261, 24.971], [3.996, 0.008, 28.995], [3.993, 1.407, 31.023], [5.914, 2.906, 31.023], [5.975, 4.26, 28.981], [3.997, 5.68, 24.965], [3.997, 7.055, 26.976], [5.977, 8.456, 26.978], [5.972, 9.854, 24.968], [3.996, 5.685, 28.988], [3.995, 7.06, 31.024], [5.993, 8.477, 31.022], [5.971, 9.855, 28.984]]}, "superlattice_after_relaxing": {"cell_A": [[7.992, 0.0, 0.0], [0.0, 11.302, 0.0], [0.0, 0.0, 32.035]], "symbols": ["Zn", "S", "Zn", "S", "Zn", "S", "Cd", "S", "Zn", "S", "Zn", "S", "Zn", "S", "Cd", "S", "Zn", "Te", "Zn", "S", "Cd", "S", "Zn", "S", "Zn", "Te", "Zn", "S", "Zn", "Te", "Cd", "S", "Zn", "S", "Zn", "S", "Zn", "S", "Cd", "S", "Zn", "S", "Zn", "S", "Zn", "S", "Cd", "S", "Zn", "Te", "Zn", "S", "Cd", "S", "Zn", "S", "Zn", "Te", "Zn", "S", "Zn", "Te", "Cd", "S", "Al", "As", "Al", "As", "Al", "Sb", "Al", "As", "Al", "As", "Al", "As", "Ga", "As", "Al", "As", "Al", "As", "Al", "As", "Al", "As", "Ga", "As", "Al", "As", "Al", "As", "Al", "As", "Al", "As", "Al", "As", "Al", "As", "Al", "Sb", "Al", "As", "Al", "As", "Al", "As", "Ga", "As", "Al", "As", "Al", "As", "Al", "As", "Al", "As", "Ga", "As", "Al", "As", "Al", "As", "Al", "As", "Al", "As"], "positions_A": [[7.976, -0.106, 1.078], [7.972, 1.356, 2.96], [1.804, 2.83, 2.83], [1.968, 4.276, 0.941], [7.962, 0.022, 4.895], [7.888, 1.223, 6.919], [1.978, 2.691, 6.883], [1.907, 4.131, 4.768], [7.963, 5.666, 0.928], [7.977, 6.929, 2.964], [1.819, 8.412, 2.936], [1.96, 9.793, 0.983], [7.962, 5.512, 4.891], [7.982, 6.704, 6.902], [1.818, 8.441, 6.905], [1.791, 9.846, 4.799], [3.988, 11.138, 0.771], [3.976, 1.426, 2.815], [6.144, 2.833, 2.886], [6.023, 4.249, 0.971], [4.003, 11.072, 4.995], [4.116, 1.294, 7.019], [6.04, 2.682, 6.923], [6.071, 4.03, 4.924], [4.019, 5.558, 0.79], [3.993, 6.981, 2.948], [6.155, 8.41, 2.9], [6.01, 9.801, 0.966], [4.017, 5.197, 4.819], [3.982, 6.747, 6.881], [6.149, 8.434, 6.894], [6.186, 9.813, 4.772], [7.972, -0.01, 8.936], [7.984, 1.362, 10.867], [1.802, 2.826, 10.847], [1.914, 4.172, 8.963], [7.968, -0.007, 12.789], [7.889, 1.272, 14.814], [1.97, 2.824, 14.923], [1.91, 4.164, 12.743], [7.97, 5.53, 8.912], [7.982, 6.944, 10.843], [1.818, 8.461, 10.821], [1.932, 9.933, 8.957], [7.97, 5.534, 12.802], [7.992, 6.735, 14.849], [1.813, 8.539, 14.912], [1.789, 9.826, 12.728], [4.021, 11.124, 8.85], [3.985, 1.436, 10.863], [6.171, 2.821, 10.853], [6.079, 4.079, 8.873], [4.0, 11.025, 13.017], [4.108, 1.356, 14.992], [6.034, 2.791, 14.9], [6.081, 4.069, 12.848], [4.019, 5.253, 8.971], [4.005, 6.999, 10.891], [6.174, 8.452, 10.831], [6.065, 9.897, 8.968], [4.02, 5.218, 12.793], [3.991, 6.836, 14.815], [6.172, 8.533, 14.927], [6.192, 9.8, 12.732], [7.978, 11.457, 16.862], [7.996, 1.519, 18.888], [1.992, 2.923, 19.012], [1.978, 4.3, 17.029], [7.997, 11.298, 20.798], [0.016, 1.505, 22.921], [2.099, 3.038, 22.989], [2.027, 4.398, 20.965], [7.976, 5.665, 16.897], [7.992, 7.174, 18.854], [2.004, 8.595, 18.887], [1.991, 10.097, 16.947], [7.997, 5.786, 20.921], [7.996, 7.172, 22.959], [2.0, 8.585, 22.979], [2.028, 9.941, 20.933], [4.023, 0.138, 16.939], [4.003, 1.532, 18.953], [6.012, 2.928, 18.962], [6.027, 4.207, 16.89], [4.0, 0.102, 20.939], [3.998, 1.521, 22.951], [5.927, 3.016, 22.959], [5.976, 4.396, 20.929], [4.027, 5.572, 17.07], [4.008, 7.184, 18.894], [6.0, 8.59, 18.93], [6.015, 10.057, 16.986], [4.001, 5.832, 20.931], [4.002, 7.178, 22.975], [6.001, 8.586, 22.99], [5.974, 9.95, 20.955], [7.994, 11.341, 25.069], [7.996, 1.52, 27.005], [2.004, 2.937, 27.027], [2.013, 4.37, 25.031], [7.994, 11.328, 28.931], [0.022, 1.439, 31.104], [2.073, 2.992, 31.061], [2.018, 4.364, 29.034], [7.994, 5.765, 24.976], [7.992, 7.166, 26.996], [2.015, 8.562, 27.023], [2.019, 9.968, 25.012], [7.992, 5.767, 29.024], [7.987, 7.136, 31.053], [1.982, 8.533, 31.057], [2.023, 9.958, 29.041], [4.001, 0.117, 24.97], [3.998, 1.521, 26.972], [5.994, 2.936, 27.015], [5.987, 4.363, 25.009], [3.993, 0.127, 28.977], [3.975, 1.478, 31.006], [5.934, 2.919, 31.018], [5.975, 4.362, 29.032], [4.002, 5.779, 24.988], [4.002, 7.164, 26.981], [5.983, 8.567, 27.028], [5.98, 9.969, 25.02], [3.995, 5.802, 28.989], [3.996, 7.149, 31.012], [6.004, 8.537, 31.043], [5.969, 9.969, 29.038]]}, "run_times": ["r²SCAN+rVV10 relaxation of a strained layer in VASP, 2 runs (32 atoms): 858 to 1,831 s each on 16 vCPUs (AMD EPYC).", "r²SCAN and HSE06 levels of a strained layer in VASP, 2 runs (32 atoms): 813 to 1,372 s each on 16 vCPUs (AMD EPYC).", "r²SCAN levels of a strained layer, without and with spin–orbit coupling, in VASP, 2 runs (32 atoms): 284 to 505 s each on 16 vCPUs (AMD EPYC).", "r²SCAN relaxation of the superlattice in VASP (128 atoms): 2,441 s on 60 vCPUs (Intel Xeon)."]}